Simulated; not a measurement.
{"step": "RhCl2* + H* → RhCl* + HCl*", "face": "MnP-type RhSi(011)", "about": "Part of a network of reactions for the thermal atomic layer deposition of RhSi on itself. The slab was cut from the crystal at rev-vdW-DF2's lattice (a = 5.570, b = 3.107, c = 6.393 Å), and is 7.0 Å thick, with its lowest 50% of atoms held and Si outermost. In rev-vdW-DF2 it had the lowest surface energy of 38 endings of 9 low-index faces that aren't polar, each in its smallest cell, at chemical potentials midway between those of the film's equilibria with its two neighbouring solids. In rev-vdW-DF2's tests of this slab with Cl, CO and an adatom, a finer k-mesh than the energies' moved an energy of adsorption by up to 0.02 eV (1.2%), and more held layers by 0.05 eV (3.8%), where the percentages are of those energies' mean size. The film is taken to be this form of the crystal, though it may grow in another, or be amorphous.", "method": "Plane-wave PAW DFT in our DFT code. rev-vdW-DF2 made the structures and vibrations, from starts that learned potentials proposed, and r²SCAN+rVV10, optB88-vdW and RPBE are single points on those structures. optB88-vdW is close kin to rev-vdW-DF2, so their agreement shows little, and RPBE has no dispersion, so it binds large fragments too weakly. A star marks what is adsorbed. Each fragment is alone in its cell on a clean face, where a film that grows is crowded and rough. Energies are electronic, with no zero-point energy unless they say so. The slab is Rh48Si48, with its lowest 48 atoms held, in a cell of 1.58 nm² by 25 Å, with a dipole correction. Its k-mesh is 2×2 shifted for structures and 2×2 shifted for energies, which are extrapolated from a Gaussian smearing of 0.2 eV. Each energy had a search for lower electronic states. rev-vdW-DF2's also tested for a magnet, and the other methods have spin only where it found one. Wavenumbers are with the slab held still, so by the reduced mass the stretch of a bond to one of its atoms is too low, by up to about half where that atom is much the lighter. Reactants and products are each at their lowest found, and apart, from runs that aren't among those timed here. Atoms count as bonded within 1.22 times the sum of their covalent radii plus 0.1 Å, and hollows of different stacking aren't told apart.", "search": "The learned potential PET-MAD began 18 scans and 40 guesses with the bonds half made, and refined the lowest, which it also tried at 24 other places. Another learned potential climbed from 32 copies of the lowest tops. A second search began from a low pose of RhCl2* that DFT had relaxed. DFT tried 6 of the lowest paths, and a lower one may exist. Moves between sites and conformers are taken to be faster than the step. One calculator jumped between all these structures, which is the likely cause of any warning on its trajectory's energy.", "known_errors": ["Against 15 barriers of small molecules on Ru, Rh, Ir and NiAl, derived from measurements (three are those of functionals that match molecular beams, one of them RPBE), the mean absolute error was 0.41 eV (46% of the mean size) in rev-vdW-DF2, 0.50 (55%) in r²SCAN+rVV10, 0.35 (39%) in optB88-vdW and 0.16 (18%) in RPBE. On average rev-vdW-DF2 put the 7 from the gas 0.56 eV (77%) too low, the 5 splittings on the surface 0.29 eV (31%) too low and the 3 recombinations 0.28 eV (22%) too high. In rev-vdW-DF2, 29 differences between them of over 0.2 eV (0.87 on average) were 58% off, and 86% had the right sign. So rev-vdW-DF2 missed our pass mark (0.2 eV and 25%, with differences under 50% off and 85% right in sign). RPBE met it. Trends between faces are barely tested. No measured case had a halogen, a precursor or a large ligand, or was on Mo or a silicide.", "In all 26 whole reactions that were checked against tabulated enthalpies (of metal halides, carbonyls and RuO₄), all four methods put the way from the gaseous precursor to the film too far uphill, by a mean 1.6 to 1.9 eV a molecule (47% to 57% of the mean size). Their spread doesn't show this error, and how it's shared among the steps is unknown.", "A random 162 steps were searched again on PET-MAD alone, about three times as hard and from another seed. In rev-vdW-DF2 its top was over 0.1 eV lower (about 14% of a typical barrier) in 24, and that much higher in 11. Only 10 of the lower ones were converged saddles that lead to the products, and those were at most 0.5 eV lower.", "As a test of the program alone, VASP made r²SCAN+rVV10 single points on the same structures for 1099 steps of smaller fragments without spin. Its barriers differed from our DFT code's by a mean 0.004 eV (0.6% of their mean size), and by at most 0.03."], "outcome": "In DFT a rough band between a minimum of the reactants and one of the products showed no saddle above both, so the top is the highest minimum on it.", "top_above_the_reactants_eV": {"rev-vdW-DF2": 0.9, "r²SCAN+rVV10": 1.02, "optB88-vdW": 0.93, "RPBE": 0.72, "range": "0.30 eV, 34% of their mean size (0.12 eV without RPBE)"}, "reaction_energy_eV": {"rev-vdW-DF2": 0.89, "r²SCAN+rVV10": 1.01, "optB88-vdW": 0.91, "RPBE": 0.66, "range": "0.35 eV, 40% of their mean size (0.12 eV without RPBE)", "signs": "agree"}, "rates": {"about": "By transition-state theory, at kT/h over the highest in free energy of the top and the two sides, with no tunnelling, diffusion or count of equivalent paths. Where two fragments meet, a constant is per site, and is to be multiplied by both coverages. The adsorbate's atoms vibrate harmonically on a rigid slab, with imaginary modes and those under 50 cm⁻¹ raised to that, which understates the entropy of what is loosely bound.", "°C": [200, 300, 400], "forward": {"rev-vdW-DF2_zero_point_change_to_the_top_eV": -0.04, "rev-vdW-DF2_prefactor_over_the_top_at_300_°C_per_s": "3.0e+14", "log10_rate_constant_per_s": {"rev-vdW-DF2": [5.2, 6.9, 8.1], "r²SCAN+rVV10": [3.9, 5.8, 7.2], "optB88-vdW": [4.9, 6.7, 7.9], "RPBE": [7.2, 8.6, 9.6], "range": [3.3, 2.8, 2.4], "range_without_RPBE": [1.3, 1.1, 0.9]}}, "backward": {"rev-vdW-DF2_zero_point_change_to_the_top_eV": -0.01, "rev-vdW-DF2_prefactor_over_the_top_at_300_°C_per_s": "1.4e+13", "log10_rate_constant_per_s": {"rev-vdW-DF2": [13.0, 13.1, 13.1], "r²SCAN+rVV10": [13.0, 13.1, 13.1], "optB88-vdW": [12.9, 13.0, 13.1], "RPBE": [12.5, 12.7, 12.9], "range": [0.5, 0.4, 0.2], "range_without_RPBE": [0.1, 0.1, 0.0]}}}, "in_rev-vdW-DF2": {"apart": {"RhCl2*": "Rh to 4 Rh and 2 Si; Cl to 1 Rh (×2)", "H*": "H to 1 Si", "RhCl*": "Rh to 4 Rh and 2 Si", "HCl*": "no bond to the slab"}, "along_the_path": {"before": {"eV_against_the_top_on_the_structures_mesh": -0.38, "parting_Rh1–Cl3_Å": 2.38, "forming_Cl3–H4_Å": 2.58, "bonded": "Rh to 4 Rh and 2 Si; Cl to 1 Rh (×2); H to 1 Rh and 1 Si"}, "top": {"eV_against_the_top_on_the_structures_mesh": 0.0, "parting_Rh1–Cl3_Å": 3.53, "forming_Cl3–H4_Å": 1.34, "bonded": "Rh to 4 Rh and 2 Si"}, "after": {"eV_against_the_top_on_the_structures_mesh": 0.0, "parting_Rh1–Cl3_Å": 3.53, "forming_Cl3–H4_Å": 1.34, "bonded": "Rh to 4 Rh and 2 Si"}}, "at_the_top": {"bonds_to_the_slab_Å": {"Rh1–Si(s)": [2.21, 2.36], "Rh1–Rh(s)": [2.7, 2.78, 2.85, 2.96]}, "own_bonds_Å": {"Rh1–Cl2": 2.29, "Cl3–H4": 1.34}, "bader_charge_e": -1.04, "bader_charges_e": {"Rh1": -0.48, "Cl2": -0.46, "Cl3": -0.34, "H4": 0.24}, "work_function_eV": {"clean": 4.84, "with_it": 5.3}, "d_band_centre_of_the_bonded_atoms_when_clean_eV": -2.06, "largest_move_of_a_slab_atom_Å": 0.33, "wavenumbers_cm-1": "12 30 56 69 79 128 162 183 274 312 336 2143", "structure_Å": "Rh1 0.00 0.00 0.89; Cl2 0.16 1.84 2.24; Cl3 -2.22 -2.03 2.74; H4 -1.55 -1.62 1.65; Si(s) -0.17 0.09 -1.46; Rh(s) -2.46 -0.22 -0.74; Rh(s) 1.93 1.22 -0.82; Rh(s) -0.74 2.33 -0.44; Rh(s) -0.43 -2.23 -0.59; Si(s) 1.78 -1.16 0.26"}}, "notes": ["Another path has a saddle in rev-vdW-DF2, at +0.38 eV from this top."], "run_times": ["a search for a fragment's poses with the learned potential PET-MAD (99 atoms): 628 s on 16 vCPUs (AMD EPYC).", "a search for a step's saddles with the learned potential PET-MAD, 2 runs (100 atoms): 2,236 to 2,920 s each on 16 vCPUs (AMD EPYC, Intel Xeon).", "rev-vdW-DF2 search for a saddle and its ends in our DFT code, with the learned potential PET-MAD choosing the steps, 4 runs (100 atoms): 327 to 6,554 s each on 16 vCPUs (AMD EPYC, Intel Xeon).", "rev-vdW-DF2 relaxation of a slab in our DFT code (96 atoms): 34 s on 16 vCPUs (AMD EPYC).", "rev-vdW-DF2 single point on a slab in our DFT code, with a search for lower electronic states, 3 runs (96 to 100 atoms): 30 to 245 s each on 16 vCPUs (AMD EPYC).", "r²SCAN+rVV10 single point on a slab in our DFT code, with a search for lower electronic states, 2 runs (96 to 100 atoms): 138 to 183 s each on 16 vCPUs (AMD EPYC).", "optB88-vdW single point on a slab in our DFT code, with a search for lower electronic states, 2 runs (96 to 100 atoms): 26 to 141 s each on 16 vCPUs (AMD EPYC, Intel Xeon).", "RPBE single point on a slab in our DFT code, with a search for lower electronic states, 2 runs (96 to 100 atoms): 19 to 71 s each on 16 vCPUs (AMD EPYC, Intel Xeon).", "searches for saddles and their ends with a learned potential, and not DFT (100 atoms): 8 s on one shared H100.", "rev-vdW-DF2 force constants of an adsorbate by finite differences in our DFT code (100 atoms): 1,029 s on 16 vCPUs (Intel Xeon)."]}